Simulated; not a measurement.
{"step": "Ru(chd)(CO)3* → Ru(CO)3* + chd*", "covered_by": "H*, 20 in the cell, or 11.8 a nm²", "abbreviations": {"chd": "1,3-cyclohexadiene, C6H8"}, "face": "Ru(10-15)", "about": "Part of a network of reactions for the thermal atomic layer deposition of Ru on itself. The slab was cut from the crystal at rev-vdW-DF2's lattice (a = 2.711, c = 4.276 Å), and is 7.2 Å thick, with its lowest 50% of atoms held. It has narrow (0001) terraces, between steps of both close-packed sorts. In rev-vdW-DF2's tests of this slab with Cl, CO and an adatom, a finer k-mesh than the energies' moved an energy of adsorption by up to 0.01 eV (0.6%), a wider cell (where the site was the same) by 0.01 eV (0.6%), and more held layers by 0.13 eV (7.0%), where the percentages are of those energies' mean size.", "method": "Plane-wave PAW DFT in our DFT code. rev-vdW-DF2 made the structures and vibrations, from starts that learned potentials proposed, and r²SCAN+rVV10, optB88-vdW and RPBE are single points on those structures. optB88-vdW is close kin to rev-vdW-DF2, so their agreement shows little. RPBE has no dispersion, so it binds large fragments too weakly, to the slab and to each other. A star marks what is adsorbed. Energies are electronic, with no zero-point energy unless they say so. PET-MAD ran with D3 dispersion. The slab is Ru100, with its lowest 50 atoms held, in a cell of 1.69 nm² by 25 Å, with a dipole correction. Its k-mesh is 2×2 shifted for structures and 2×2 shifted for energies, which are extrapolated from a Gaussian smearing of 0.2 eV. Each energy had a search for lower electronic states. rev-vdW-DF2's also tested for a magnet, and the other methods have spin only where it found one. In a bond or a structure the slab's atoms are marked (s) and the layer's (l), and z is from the slab's highest atom under the layer alone. Atoms count as bonded within 1.22 times the sum of their covalent radii plus 0.1 Å, and hollows of different stacking aren't told apart. Wavenumbers are with the slab held still, so by the reduced mass the stretch of a bond to one of its atoms is too low, by up to about half where that atom is much the lighter. The layer is held still too, so the stretch of a heavy atom's bond to one of its light atoms can be several times too low. The layer's copies are spectators, and whatever the equation names is added to them. Every structure has that same count, which stay whole on the slab but are arranged anew, and its energy is taken against the layer alone, as its own search arranged it, which needn't be the lowest way. What is added can squeeze the spectators into the rest of a small cell, which can cost more than on a wide face at this coverage. Only a metal atom that is added, bare or in a complex, may bond to spectators, and not if one of its ligands is their like. Any other bond to one counts as another species, and so as another step. Whether such a layer would form, or last at a process's temperature, isn't tested here. Each reactant and product is at its lowest found, in a cell of its own with the whole layer. But Ru(chd)(CO)3* was sought by landing the free molecule, so a lower form may lie behind a barrier. A path may pass through such a form, and the values still count from the given one.", "the_layer_alone_in_rev-vdW-DF2": {"copies_by_their_bonds": {"H to 3 Ru": 10, "H to 2 Ru": 10}}, "search": "The learned potential PET-MAD began 32 scans, tried tops in 96 further arrangements of the spectators, and refined the lowest. A further search put DFT's top on the clean face among the spectators. DFT tried only the lowest few paths, and a lower one may exist. Moves between sites, of the spectators too, are taken to be faster than the step.", "known_errors": ["Against 15 barriers of small molecules on Ru, Rh, Ir and NiAl, derived from measurements (three are those of functionals that match molecular beams, one of them RPBE), the mean absolute error was 0.41 eV (46% of the mean size) in rev-vdW-DF2, 0.50 (55%) in r²SCAN+rVV10, 0.35 (39%) in optB88-vdW and 0.16 (18%) in RPBE. On average rev-vdW-DF2 put the 7 from the gas 0.56 eV (77%) too low, the 5 splittings on the surface 0.29 eV (31%) too low and the 3 recombinations 0.28 eV (22%) too high. In rev-vdW-DF2, 29 differences between them of over 0.2 eV (0.87 on average) were 58% off, and 86% had the right sign. So rev-vdW-DF2 missed our pass mark (0.2 eV and 25%, with differences under 50% off and 85% right in sign). RPBE met it. Trends between faces are barely tested. No measured case had a halogen, a precursor or a large ligand, or was on Mo or a silicide.", "In all 26 whole reactions that were checked against tabulated enthalpies (of metal halides, carbonyls and RuO₄), all four methods put the way from the gaseous precursor to the film too far uphill, by a mean 1.6 to 1.9 eV a molecule (47% to 57% of the mean size). Their spread doesn't show this error, and how it's shared among the steps is unknown.", "That check is of clean faces. Among spectators only two values were checked, water's binding among O on Ru and CO's barrier to burning among O on Rh (with 0.44 of a layer, against the measured 0.5), and the mean absolute error was 0.18 eV (20% of the mean size) in rev-vdW-DF2, 0.33 (37%) in r²SCAN+rVV10, 0.18 (21%) in optB88-vdW and 0.27 (30%) in RPBE. These are too few for a pass.", "A lower arrangement may exist. A fragment that is no step's reactant has seldom had such a start.", "Of 161 random states and tops on covered faces, a search twice as long from another seed found one lower by over 0.1 eV for 29 (18%), by 1.12 eV at most, and only a higher one for 25. It found one for 1 of the 2 that had none.", "In 14 random cases with no spin in the narrower cells, VASP's r²SCAN+rVV10 gave the saddles' heights over their two ends within 0.008 eV of this program's on average (1.0% of their mean size), and 0.04 eV at worst."], "outcome": "The top is a saddle that was converged on DFT's forces, with a negative curvature along its mode. DFT relaxations from its two sides gave the structures before and after it. Those could stop at 0.05 eV/Å, so either may be a shelf and no true minimum. It's the highest point of a path of several stages, not all of which DFT followed.", "top_above_the_reactants_eV": {"covered": {"rev-vdW-DF2": 1.26, "r²SCAN+rVV10": 1.24, "optB88-vdW": 1.25, "RPBE": 0.99, "range": "0.27 eV, 23% of their mean size (0.02 eV without RPBE)"}, "clean": {"rev-vdW-DF2": 0.1, "r²SCAN+rVV10": 0.04, "optB88-vdW": 0.13, "RPBE": 0.41}}, "top_above_the_free_molecule_eV": {"covered": {"rev-vdW-DF2": -1.15, "r²SCAN+rVV10": -1.64, "optB88-vdW": -0.88, "RPBE": 1.65, "range": "3.29 eV, 247% of their mean size (0.76 eV without RPBE)", "signs": "differ, but only by RPBE's"}, "clean": {"rev-vdW-DF2": -4.3, "r²SCAN+rVV10": -5.02, "optB88-vdW": -4.16, "RPBE": -1.5}}, "rise_of_the_top_from_the_clean_face_eV": {"rev-vdW-DF2": 3.15, "r²SCAN+rVV10": 3.38, "optB88-vdW": 3.28, "RPBE": 3.14, "range": "0.24 eV, 7% of their mean size (0.23 eV without RPBE)", "signs": "agree"}, "entrance": "PET-MAD pressed the molecule through the layer onto the slab and lifted it off in several ways, and DFT relaxed only the highest point of the lowest one or two, with the height of its centre held and springs that keep its bonds from stretching far, which can raise it. A point whose layer then moved by over 0.8 Å is passed over, so the easiest way in may be lower. It lay 3.1 Å from the slab, and at -0.45 eV against the free molecule in rev-vdW-DF2. So no clear barrier over the gas was seen, but the potential may hide one further in.", "rates": {"about": "By transition-state theory, at kT/h over the highest in free energy of the top and the two sides, with no tunnelling, diffusion or count of equivalent paths. Where two fragments meet, a constant is per site, and is to be multiplied by both coverages. The adsorbate's atoms vibrate harmonically on a rigid slab, with imaginary modes and those under 50 cm⁻¹ raised to that, which understates the entropy of what is loosely bound. They leave out the layer's own vibrations and the entropy of its arrangements. The products apart have no energy here, so no rise to them is counted.", "°C": [200, 300, 400], "forward": {"rev-vdW-DF2_zero_point_change_to_the_top_eV": -0.12, "rev-vdW-DF2_prefactor_over_the_top_at_300_°C_per_s": "5.6e+14", "log10_rate_constant_per_s": {"rev-vdW-DF2": [2.5, 4.7, 6.3], "r²SCAN+rVV10": [2.7, 4.9, 6.5], "optB88-vdW": [2.6, 4.8, 6.4], "RPBE": [5.3, 7.1, 8.3], "range": [2.8, 2.4, 2.0], "range_without_RPBE": [0.2, 0.2, 0.2]}}, "from_the_gas": {"about": "Of an ideal gas that is trapped at every collision, and then either leaves or takes this step, on 15 sites a nm². It assumes a free way to where the path begins, which may be a ready hole in the layer, so the real chance may be orders of magnitude lower.", "collisions_per_site_and_s_at_10_Pa": [5000.0, 4500.0, 4200.0], "log10_chance_per_collision_if_the_way_in_is_free": {"rev-vdW-DF2": [0.0, 0.0, 0.0], "r²SCAN+rVV10": [0.0, 0.0, 0.0], "optB88-vdW": [0.0, 0.0, 0.0], "RPBE": [-23.1, -20.0, -17.9], "range": [23.1, 20.0, 17.9], "range_without_RPBE": [0.0, 0.0, 0.0]}}}, "in_rev-vdW-DF2": {"apart": {"Ru(chd)(CO)3*": "Ru to 3 Ru; C to 2 Ru (×2); O to 2 Ru; C to 3 Ru; O to 1 Ru"}, "along_the_path": {"before": {"eV_against_the_top_on_the_structures_mesh": -0.69, "parting_Ru1–C14_Å": 2.31, "bonded": "Ru to 5 Ru; C to 2 Ru (×3); O to 2 Ru; O to 1 Ru"}, "top": {"eV_against_the_top_on_the_structures_mesh": 0.0, "parting_Ru1–C14_Å": 3.37, "bonded": "Ru to 5 Ru; C to 2 Ru (×2); O to 2 Ru; C to 1 Ru; O to 1 Ru"}, "after": {"eV_against_the_top_on_the_structures_mesh": -2.17, "parting_Ru1–C14_Å": 4.61, "bonded": "Ru to 5 Ru; C to 1 Ru (×6); C to 2 Ru; O to 2 Ru"}}, "at_the_top": {"bonds_to_the_slab_Å": {"Ru1–Ru(s)": [2.61, 2.67, 2.74, 2.74, 2.76], "C16–Ru(s)": [2.03, 2.06], "O17–Ru(s)": [2.19, 2.26], "C18–Ru(s)": [2.04], "C20–Ru(s)": [2.21, 2.38], "O21–Ru(s)": [2.28]}, "own_bonds_Å": {"C2–C4": 1.45, "C4–C6": 1.36, "C6–C8": 1.49, "C8–C11": 1.52, "C2–C14": 1.36, "C11–C14": 1.5, "Ru1–C16": 2.08, "C16–O17": 1.3, "Ru1–C18": 2.05, "C18–O19": 1.19, "Ru1–C20": 1.96, "C20–O21": 1.22}, "bader_charge_e": -1.18, "bader_charges_e": {"Ru1": 0.44, "C2": -0.04, "C4": -0.03, "C6": -0.02, "C8": 0.03, "C11": 0.05, "C14": -0.05, "C16": 0.23, "O17": -1.05, "C18": 0.69, "O19": -1.08, "C20": 0.53, "O21": -1.09}, "work_function_eV": {"the_layer_alone": 5.53, "with_it": 5.0}, "wavenumbers_cm-1": "66i 42 51 57 69 79 105 121 133 139 175 200 221 247 274 288 300 310 316 325 377 389 405 425 455 468 508 523 555 662 723 757 857 917 932 940 968 986 993 1055 1119 1128 1155 1200 1212 1286 1310 1356 1360 1404 1417 1516 1548 1595 1766 2564 2873 2959 2995 3009 3061 3089 3090", "to_the_nearest_spectators_Å": ["C18–H(l) 2.36", "O21–H(l) 2.45", "O17–H(l) 2.49"], "structure_Å": "Ru1 0.00 0.00 0.74; C2 -2.94 -0.33 2.95; H3 -3.63 -1.04 2.47; C4 -3.31 1.07 3.04; H5 -4.34 1.36 2.80; C6 -2.38 1.99 3.38; H7 -2.62 3.06 3.38; C8 -0.98 1.55 3.63; H9 -0.48 1.44 2.61; H10 -0.38 2.29 4.17; C11 -0.92 0.17 4.27; H12 0.12 -0.18 4.33; H13 -1.30 0.22 5.31; C14 -1.78 -0.78 3.49; H15 -1.54 -1.85 3.49; C16 -0.61 1.93 0.28; O17 -1.32 2.97 0.62; C18 1.77 0.19 1.76; O19 2.10 0.35 2.89; C20 -0.48 -1.89 0.81; O21 -0.26 -2.96 1.36; Ru(s) 0.65 -1.36 -1.55; Ru(s) -0.64 1.03 -1.57; Ru(s) -1.95 -1.28 -0.72; Ru(s) 2.62 -0.26 -0.04; Ru(s) 1.36 2.11 -0.17; Ru(s) -1.94 3.36 -1.51; Ru(s) 0.07 4.49 -0.11; Ru(s) -0.65 -3.65 -0.78; H(l) 3.00 -1.67 0.99; H(l) -0.33 -5.31 0.64; H(l) -3.07 4.40 -0.41"}}, "notes": ["Ru(chd)(CO)3* is bound differently on the clean face (Ru to 3 Ru; C to 1 Ru (×2); C to 2 Ru (×2); O to 1 Ru (×2)), so the two faces' values are of unlike states.", "In RPBE the reactant lies above the free molecule at this structure, so barriers and rates from that state mean little there."], "doubts": ["Some of these results are doubtful; see the notes after them."], "notes_on_the_results": {"doubts": ["In rev-vdW-DF2 3 of 6 starts of Ru(chd)(CO)3* didn't stay as they were. The lowest of those became Ru(chd)(CO)2* + CO*, 0.78 eV below the given state, which may be short-lived.", "In rev-vdW-DF2 1 of 5 starts of Ru(chd)(CO)3* on the clean face didn't stay as they were. The lowest of those became Ru(chd)(CO)2* + CO*, 0.67 eV below the given state, which may be short-lived.", "On PET-MAD 11 of 64 starts of Ru(chd)(CO)3* on the clean face broke up, so it may split as it lands. Its state is only the lowest that stayed whole."]}, "run_times": ["a search for a fragment's layers with the learned potential PET-MAD (140 atoms): 1,670 s on 16 vCPUs (AMD EPYC).", "anneals by molecular dynamics, and relaxations with a learned potential, and not DFT (120 atoms): 63 s on one shared H100.", "relaxations with a learned potential, and not DFT (120 atoms): 1 s on one shared H100.", "rev-vdW-DF2 relaxation of a slab in our DFT code, 4 runs (120 atoms): 158 to 213 s each on 16 vCPUs (AMD EPYC).", "rev-vdW-DF2 single point on a slab in our DFT code, with a search for lower electronic states, 4 runs (120 to 141 atoms): 68 to 1,587 s each on 16 vCPUs (AMD EPYC, Intel Xeon).", "a search for a fragment's poses with the learned potential PET-MAD (121 atoms): 1,047 s on 16 vCPUs (AMD EPYC).", "a search for a step's saddles with the learned potential PET-MAD, 3 runs (121 to 141 atoms): 2,705 to 3,328 s each on 16 vCPUs (AMD EPYC, Intel Xeon).", "a search for a fragment's poses among spectators with the learned potential PET-MAD (141 atoms): 1,102 s on 16 vCPUs (Intel Xeon).", "rev-vdW-DF2 search for a saddle and its ends in our DFT code, with the learned potential PET-MAD choosing the steps (141 atoms): 3,712 s on 16 vCPUs (AMD EPYC).", "r²SCAN+rVV10 single point on a slab in our DFT code, with a search for lower electronic states, 2 runs (120 to 141 atoms): 301 to 395 s each on 16 vCPUs (AMD EPYC).", "optB88-vdW single point on a slab in our DFT code, with a search for lower electronic states, 2 runs (120 to 141 atoms): 85 to 127 s each on 16 vCPUs (AMD EPYC, Intel Xeon).", "RPBE single point on a slab in our DFT code, with a search for lower electronic states, 2 runs (120 to 141 atoms): 63 to 87 s each on 16 vCPUs (AMD EPYC, Intel Xeon).", "rev-vdW-DF2 force constants of an adsorbate by finite differences in our DFT code, 4 runs (141 atoms): 1,079 to 3,155 s each on 16 vCPUs (AMD EPYC, Intel Xeon)."]}